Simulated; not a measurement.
{"material": "amorphous SiO₂/largely crystalline HfO₂ with an oxide layer of Ta, at 3.6×10¹⁴ cations/cm²", "family": "thinner and thicker dipole layers between amorphous silica and largely crystalline hafnia", "design": {"dopant": "Ta", "codopant": null, "share": 50, "cations": 4}, "added_cations_1e14_per_cm2": {"Ta": 3.63}, "method": "Learned potentials made this structure. NEP89 quenched the two films, and PET-MAD relaxed them, and then, with every mass set to 25 u, melted the middle of the stack at 5000 K, held it at 3200 K for 4.5 ps, cooled it to 1400 K in 9 ps and then to 100 K, and relaxed it. r²SCAN at 500 eV (PAW, Γ point, dipole correction) then relaxed it for up to 12 steps, towards 0.12 eV/Å. Atoms tagged 0 stayed where the potentials put them, and those tagged 2 moved as one body. The undoped stacks' and crystalline oxides' values were calculated beforehand in the DFT code, with the same PAW files. A threshold shift is the vacuum step of a blank, which is the same stack with a layer of HfO₂, less this stack's. The blank's layer has as many cations as this one. What HSE06 adds to the blank is taken from a blank with eight. No cell was tested for whether bonds still join the silica to the hafnia.", "check_against_measurements": "At this dose the method failed its check. With La, Al and Y, mean shifts from the blank were 0.165 V off, where predicting no shift gives 0.166, though the three came out in the measured order. From the stack with no layer, which wasn't the check's zero, they were 0.05 V off. The measured values were interpolated or scaled from other doses, and the other elements and quantities are unchecked at this one. Measured with Ta alone, in other stacks: about +0.1 V from a cap of unknown dose (Sato et al., VLSI Symposium 2008).", "limits": "There is no silicon channel, gate metal or fixed charge, and the layer was put at the interface by hand. The potentials have no explicit long-range electrostatics. PET-MAD's energies favour large dipoles more than r²SCAN's do, so it probably exaggerates differences between layers. The slab's free faces can set its gap. The melt's height is fixed by an assumed volume for each oxide, which the added thickness mostly repeats.", "note": "This is one small glass. Its step scatters from glass to glass by 0.6 to 1.2 V, depending on the layer, so only the mean of many is a prediction. A state's shares are as the DFT code divides it among the atoms, and another division would give other shares.", "zero_of_the_shifts": "The blank only adds HfO₂ to HfO₂, which should shift nothing, yet its vacuum step lies 0.21 ± 0.05 V from that of the stack with no layer, for an unknown cause. So the zero of these shifts is unsure by about that much, and those from the blank were mostly more negative than the measured ones.", "threshold_shift_of_all_cells_V": {"mean": -0.264, "standard_error": 0.068, "cells": 128, "mean_from_the_stack_with_no_layer": -0.051}, "r2SCAN": {"vacuum_step_hafnia_less_silica_eV": -0.894, "slab_gap_eV": 3.954, "highest_filled_state_shares": {"O": 0.95, "Si": 0.0, "Hf": 0.05, "Ta": 0.0}, "lowest_empty_state_shares": {"O": 0.35, "Si": 0.02, "Hf": 0.06, "Ta": 0.58}, "threshold_shift_V": -0.461, "largest_force_left_eV_per_angstrom": 0.118, "dopants": {"Ta": {"effective_coordination_number": 4.21, "oxygen_bond_angstrom": 1.89, "share_of_its_oxygens_on_Si": 0.38, "share_of_its_oxygens_on_Hf": 0.5}}, "Si_O_Si_bridges": 44, "oxygens_on_one_Si": 8, "O_O_bonds": 0}, "structure_from_the_learned_potentials": {"cell_angstrom": [10.5, 10.5, 29.0], "elements": "O O O O O O Si Si O Si Si O Si Si O O O Si O O O O O Si O Si O O O O O O Si O O Si Si Si O Si O O O O Si O O O Si O O Si Si Si O Si O O O Si O Si O O O Si O O O Si O O O Hf O Hf O O Hf O O O O O Hf Hf O O O O O O Hf O Hf O O O O Hf O O O O O O Hf Hf Hf Hf O O Hf O O O Hf Hf O O O Hf O O O Hf Hf Hf O Hf O O O Hf Hf O O Hf O O O O O Hf O O O O Ta Ta Ta O O Ta O O O O", "tags": "01001011010111000000111110000110010111011001010100001110001000111111111121122112221212221211211211112221111212112222212221212222212112111211211111111111111111", "positions_angstrom": [[6.141, 8.973, 7.779], [10.31, 3.825, 12.709], [9.391, 1.949, 9.538], [10.166, 5.298, 6.732], [0.98, 7.786, 10.342], [6.963, 2.756, 8.891], [8.347, 3.201, 9.636], [10.405, 10.407, 12.54], [1.742, 6.793, 5.96], [4.382, 8.797, 10.963], [8.683, 5.002, 7.339], [9.138, 0.341, 11.611], [8.678, 3.797, 12.661], [4.987, 8.065, 15.433], [5.403, 3.307, 6.933], [3.148, 7.397, 8.137], [1.824, 9.548, 8.462], [3.17, 6.574, 6.733], [3.683, 3.306, 8.911], [4.172, 9.455, 9.528], [5.269, 8.903, 14.069], [8.056, 2.648, 13.631], [9.135, 6.988, 11.296], [3.392, 3.4, 10.55], [4.272, 7.158, 10.799], [0.199, 6.823, 6.483], [8.494, 9.266, 7.055], [4.538, 7.1, 6.004], [6.724, 8.22, 5.483], [3.484, 1.861, 11.123], [2.219, 4.558, 13.788], [7.877, 6.436, 7.117], [0.592, 8.653, 9.049], [1.973, 3.99, 11.155], [10.077, 9.801, 9.532], [9.049, 0.42, 9.992], [0.143, 7.445, 11.683], [6.439, 9.135, 12.985], [7.638, 0.006, 9.293], [7.789, 6.567, 12.104], [9.222, 6.73, 15.036], [3.407, 5.007, 6.984], [8.854, 4.558, 8.912], [0.909, 6.201, 12.338], [5.357, 8.448, 6.422], [8.062, 5.25, 13.012], [4.016, 9.436, 6.764], [3.092, 1.269, 13.63], [8.147, 7.855, 6.273], [7.968, 3.675, 6.653], [6.979, 1.038, 6.945], [7.304, 10.127, 7.766], [2.824, 0.721, 12.096], [5.182, 5.819, 10.414], [5.858, 9.152, 11.484], [4.506, 4.257, 7.9], [0.11, 7.644, 7.885], [5.345, 5.358, 8.813], [7.421, 7.851, 13.032], [3.329, 9.028, 8.212], [9.567, 7.525, 5.505], [6.842, 2.643, 7.281], [8.108, 3.451, 11.191], [5.707, 1.938, 14.636], [3.374, 9.693, 11.913], [7.178, 1.411, 14.185], [4.505, 4.488, 11.099], [3.458, 0.836, 16.483], [6.641, 6.166, 11.02], [1.234, 4.622, 12.484], [0.097, 8.791, 12.605], [1.219, 0.637, 11.926], [10.397, 3.56, 23.515], [3.229, 9.497, 17.878], [3.522, 3.674, 15.843], [10.395, 10.251, 21.99], [5.146, 9.132, 21.702], [5.288, 2.646, 17.759], [5.141, 6.575, 19.43], [5.145, 6.41, 21.503], [5.146, 3.881, 21.693], [6.894, 3.561, 23.512], [3.55, 2.542, 19.599], [8.645, 9.136, 21.697], [5.181, 1.232, 19.364], [6.896, 4.999, 21.983], [10.398, 6.367, 23.455], [10.393, 1.117, 23.466], [8.408, 2.675, 17.839], [1.645, 9.131, 21.698], [2.786, 5.679, 17.196], [3.342, 5.283, 19.76], [1.645, 7.658, 23.086], [3.399, 0.059, 19.802], [3.641, 3.934, 18.074], [8.646, 3.886, 21.701], [7.05, 0.115, 13.236], [1.545, 8.125, 17.828], [7.865, 0.865, 15.546], [7.06, 9.186, 17.923], [5.153, 1.16, 21.505], [8.646, 6.413, 21.5], [3.393, 8.807, 23.517], [7.021, 10.438, 19.771], [3.679, 7.836, 19.076], [5.271, 10.17, 17.986], [6.866, 3.901, 18.38], [1.646, 2.412, 23.091], [8.753, 6.524, 19.325], [5.145, 7.66, 23.089], [5.314, 5.238, 17.938], [8.458, 5.124, 17.901], [10.398, 4.997, 21.983], [3.396, 6.364, 23.459], [1.65, 6.408, 21.501], [10.394, 8.808, 23.514], [3.396, 10.245, 21.988], [10.473, 9.28, 18.44], [6.895, 6.367, 23.458], [6.896, 8.809, 23.515], [8.647, 1.165, 21.506], [1.705, 1.639, 19.448], [1.648, 3.878, 21.697], [10.453, 9.351, 16.166], [3.397, 3.558, 23.514], [3.397, 4.997, 21.984], [8.645, 7.663, 23.085], [5.147, 2.413, 23.088], [3.398, 1.116, 23.458], [8.582, 1.369, 19.43], [1.642, 1.158, 21.508], [10.48, 7.695, 19.733], [3.696, 8.641, 16.16], [6.896, 10.251, 21.99], [10.166, 3.814, 17.946], [10.26, 0.035, 19.957], [6.94, 5.255, 19.932], [8.646, 2.413, 23.092], [8.967, 7.928, 17.719], [10.31, 2.506, 19.526], [6.9, 1.118, 23.466], [1.692, 3.321, 18.112], [6.841, 2.491, 19.827], [1.608, 6.493, 19.098], [6.862, 7.706, 19.234], [6.291, 8.162, 16.386], [10.426, 5.164, 19.764], [10.152, 0.484, 14.036], [10.412, 7.296, 16.138], [3.914, 1.938, 15.179], [9.715, 0.636, 15.876], [1.489, 0.199, 18.055], [8.808, 0.023, 17.766], [2.891, 5.636, 15.31], [0.311, 5.846, 17.403], [10.455, 2.218, 16.381], [1.537, 6.882, 15.117], [4.501, 6.526, 14.946]]}, "structure_after_r2SCAN": {"cell_angstrom": [10.5, 10.5, 29.0], "elements": "O O O O O O Si Si O Si Si O Si Si O O O Si O O O O O Si O Si O O O O O O Si O O Si Si Si O Si O O O O Si O O O Si O O Si Si Si O Si O O O Si O Si O O O Si O O O Si O O O Hf O Hf O O Hf O O O O O Hf Hf O O O O O O Hf O Hf O O O O Hf O O O O O O Hf Hf Hf Hf O O Hf O O O Hf Hf O O O Hf O O O Hf Hf Hf O Hf O O O Hf Hf O O Hf O O O O O Hf O O O O Ta Ta Ta O O Ta O O O O", "tags": "01001011010111000000111110000110010111011001010100001110001000111111111121122112221212221211211211112221111212112222212221212222212112111211211111111111111111", "positions_angstrom": [[6.141, 8.973, 7.779], [10.336, 3.769, 12.703], [9.391, 1.949, 9.538], [10.166, 5.298, 6.732], [0.986, 7.738, 10.306], [6.963, 2.756, 8.891], [8.348, 3.197, 9.636], [10.45, 10.306, 12.494], [1.742, 6.793, 5.96], [4.434, 8.752, 10.942], [8.683, 5.002, 7.339], [9.178, 0.322, 11.61], [8.708, 3.695, 12.672], [5.16, 7.799, 15.376], [5.403, 3.307, 6.933], [3.148, 7.397, 8.137], [1.824, 9.548, 8.462], [3.17, 6.574, 6.733], [3.683, 3.306, 8.911], [4.172, 9.455, 9.528], [5.349, 8.699, 14.029], [8.138, 2.499, 13.615], [9.204, 6.778, 11.286], [3.412, 3.346, 10.551], [4.308, 7.118, 10.78], [0.199, 6.823, 6.483], [8.494, 9.266, 7.055], [4.538, 7.1, 6.004], [6.724, 8.22, 5.483], [3.518, 1.801, 11.113], [2.279, 4.391, 13.773], [7.877, 6.436, 7.117], [0.592, 8.653, 9.049], [1.987, 3.908, 11.141], [10.077, 9.801, 9.532], [9.053, 0.421, 9.996], [0.188, 7.325, 11.653], [6.514, 8.996, 12.954], [7.638, 0.006, 9.293], [7.841, 6.425, 12.098], [9.461, 6.431, 14.932], [3.407, 5.007, 6.984], [8.854, 4.558, 8.912], [1.019, 6.125, 12.318], [5.357, 8.448, 6.422], [8.045, 5.122, 13.041], [4.016, 9.436, 6.764], [3.138, 1.142, 13.617], [8.147, 7.855, 6.273], [7.968, 3.675, 6.653], [6.979, 1.038, 6.945], [7.304, 10.127, 7.766], [2.866, 0.644, 12.077], [5.203, 5.769, 10.424], [5.924, 9.069, 11.454], [4.506, 4.257, 7.9], [0.11, 7.644, 7.885], [5.345, 5.358, 8.813], [7.522, 7.738, 12.992], [3.329, 9.028, 8.212], [9.567, 7.525, 5.505], [6.842, 2.643, 7.281], [8.116, 3.404, 11.196], [5.817, 1.72, 14.617], [3.444, 9.627, 11.916], [7.306, 1.238, 14.189], [4.524, 4.436, 11.1], [3.628, 0.528, 16.455], [6.671, 6.078, 11.021], [1.279, 4.533, 12.492], [0.086, 8.687, 12.54], [1.267, 0.527, 11.873], [10.579, 3.221, 23.477], [3.389, 9.184, 17.859], [3.641, 3.419, 15.822], [10.577, 9.912, 21.952], [5.328, 8.793, 21.664], [5.454, 2.327, 17.714], [5.299, 6.251, 19.403], [5.327, 6.071, 21.465], [5.328, 3.542, 21.655], [7.076, 3.222, 23.474], [3.731, 2.217, 19.563], [8.827, 8.797, 21.659], [5.357, 0.913, 19.326], [7.078, 4.66, 21.945], [10.58, 6.028, 23.417], [10.575, 0.778, 23.429], [8.596, 2.366, 17.822], [1.827, 8.792, 21.66], [2.952, 5.398, 17.191], [3.521, 4.952, 19.73], [1.827, 7.319, 23.049], [3.568, -0.261, 19.762], [3.806, 3.622, 18.046], [8.828, 3.547, 21.663], [7.157, -0.051, 13.236], [1.712, 7.826, 17.791], [8.021, 0.694, 15.533], [7.23, 8.87, 17.881], [5.335, 0.821, 21.468], [8.828, 6.074, 21.462], [3.575, 8.468, 23.479], [7.209, 10.11, 19.73], [3.819, 7.502, 19.062], [5.439, 9.836, 17.973], [7.04, 3.584, 18.339], [1.828, 2.073, 23.054], [8.921, 6.2, 19.286], [5.327, 7.321, 23.052], [5.48, 4.926, 17.907], [8.63, 4.816, 17.864], [10.58, 4.658, 21.946], [3.578, 6.025, 23.421], [1.832, 6.069, 21.463], [10.576, 8.469, 23.476], [3.578, 9.906, 21.951], [10.638, 8.967, 18.404], [7.077, 6.028, 23.42], [7.078, 8.47, 23.478], [8.829, 0.826, 21.468], [1.88, 1.32, 19.423], [1.83, 3.54, 21.659], [10.595, 9.065, 16.111], [3.579, 3.219, 23.476], [3.579, 4.658, 21.946], [8.827, 7.324, 23.047], [5.329, 2.074, 23.05], [3.58, 0.777, 23.42], [8.758, 1.055, 19.403], [1.824, 0.819, 21.471], [10.648, 7.38, 19.687], [3.885, 8.317, 16.166], [7.078, 9.912, 21.953], [10.354, 3.506, 17.931], [10.435, -0.286, 19.917], [7.116, 4.93, 19.89], [8.828, 2.074, 23.054], [9.13, 7.612, 17.681], [10.488, 2.191, 19.505], [7.082, 0.779, 23.428], [1.866, 3.008, 18.094], [7.01, 2.169, 19.783], [1.797, 6.19, 19.051], [7.011, 7.376, 19.16], [6.498, 7.909, 16.281], [10.605, 4.847, 19.715], [10.251, 0.317, 14.015], [10.568, 7.012, 16.112], [4.032, 1.684, 15.174], [9.86, 0.374, 15.868], [1.65, -0.106, 18.019], [8.968, -0.281, 17.722], [3.056, 5.402, 15.299], [0.482, 5.543, 17.351], [10.656, 1.926, 16.363], [1.746, 6.687, 15.143], [4.688, 6.26, 14.895]]}, "run_times": ["melt and quench of 2 cells with the learned potential PET-MAD, 64 runs (158 atoms): 1,997 to 5,531 s each on 4 vCPUs (AMD EPYC, Intel Xeon).", "r²SCAN relaxation, 128 runs (158 atoms): 118 to 1,079 s each on 16 vCPUs (AMD EPYC, Intel Xeon).", "HSE06 single point, 4 runs (158 atoms): 459 to 984 s each on 16 vCPUs (AMD EPYC, Intel Xeon)."]}